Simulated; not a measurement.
{"formula": "Rb4CaMn3F12", "space_group": "Im-3m", "property": "magnetic ordering temperature, exchange couplings and magnons", "method": {"name": "r²SCAN+U (U = 1.7 eV on Mn) fit to collinear orders' energies, with a classical Monte Carlo", "program": "The DFT code and UppASD 6.0.2", "known_error": "On oxides and fluorides with a U it was mostly too low, and came within a quarter of the measured ordering temperature for 7 of 9 in our first test but only 1 of 11 in a second, where it gave 0.1 to 2 times the measured one, and it was far too high for a ferromagnetic iodide."}, "notes": ["The couplings are from the energies of collinear orders, with the relaxed crystal held. 11 runs were made, in cells of up to 40 atoms. The k-meshes have 18 to 27 points.", "The magnons are from linear spin-wave theory without anisotropy.", "The Curie–Weiss temperature is much rougher than an ordering temperature, and can have the wrong sign where couplings compete.", "A coupling's neighbours are the number of such pairs that an atom of its first site has, on average.", "With the same couplings, quantum spins S would have mean-field and Curie–Weiss temperatures (S + 1)/S times as large as these classical ones.", "With a U the couplings and magnons may still be too strong. Classical spins order too low, which can hide that in the temperature.", "The remaining notes are on the crystal's structure and ground state.", "In our tests on five chlorides and bromides, the gap in r²SCAN with a U was up to 1.5 eV too narrow. We have tested no fluoride, whose gap may be several eV too narrow.", "r²SCAN+U can choose the wrong magnetic order, or give one to a crystal that really has none."], "values": {"neel_temperature_K": 43, "mean_field_temperature_K": 69, "curie_weiss_temperature_K": -71, "model_keeps_the_order": true, "magnon_bandwidth_meV": 7.1, "fastest_magnon_speed_km_per_s": 2.7, "mean_spins_with_what_they_induce_μB": {"Mn": 5.0}, "chief_couplings": [{"pair": "Mn–Mn", "distance_Å": 4.29, "neighbours": 4, "spins": "opposed", "J_meV": -4.51}, {"pair": "Mn–Mn", "distance_Å": 6.07, "neighbours": 8, "spins": "parallel", "J_meV": -0.03}, {"pair": "Mn–Mn", "distance_Å": 7.44, "neighbours": 8, "spins": "opposed", "J_meV": 0.0}, {"pair": "Mn–Mn", "distance_Å": 8.59, "neighbours": 2, "spins": "parallel", "J_meV": -0.02}, {"pair": "Mn–Mn", "distance_Å": 8.59, "neighbours": 4, "spins": "parallel", "J_meV": -0.01}]}, "structure": {"cell": {"a": 8.587}, "sites": [["Rb", "8c", 0.25, 0.25, 0.25], ["Ca", "2a", 0, 0, 0], ["Mn", "6b", 0, 0.5, 0.5], ["F", "12d", 0.25, 0, 0.5], ["F", "12e", 0.2574, 0, 0]], "relaxed_in": "r²SCAN+U (U = 1.7 eV on Mn)", "starting_structure": "a calculated one from the Alexandria database"}, "ground_state": {"method": "r²SCAN+U", "program": "dft", "energy_above_hull_meV_per_atom": 2, "magnetic_order": "antiferromagnetic"}, "notes_on_the_results": {"notes": ["They are fitted to E = −Σ J e·e over pairs of unit vectors, so a positive J favours parallel spins. There are 5 couplings, out to 8.6 Å, which take in those of longer bonds. The fit misses the energies by 0.00 meV per spin, where those energies span 18 meV per spin.", "All of one atom's couplings add up to: Mn +17.7 meV. In such a sum each counts as positive where it favours this order. In the model, parallel spins lie 18 meV per spin above this order, with the structure held.", "In the model this order is stable against every small turn, so no spiral, canting or other order lies lower."]}, "run_times": {"this_property": ["r²SCAN+U single point, 4 runs (3×3×3 k-mesh, spin-polarised): from 11 s (20 atoms) to 43 s (40 atoms) on 4 vCPUs (Intel Xeon), summing to 1.7 min.", "r²SCAN+U single point, 7 runs (40 atoms, spin-polarised): from 17 s (3×3×3 k-mesh) to 34 s (18 k-points) on 16 vCPUs (Intel Xeon), summing to 2.7 min.", "UppASD, classical Heisenberg Monte Carlo temperature scan with the model's ground state and spin waves (6 spins and 78 couplings per cell, supercells of some thousands of spins): 17 s on 16 vCPUs (AMD EPYC).", "Together these used 55 vCPU-minutes."]}}